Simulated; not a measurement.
{"formula": "ScAuP2", "space_group": "P4/nmm", "property": "relaxed structure and formation energy", "method": {"name": "r²SCAN", "program": "dft", "known_error": "On compounds other than oxides and halides in our tests, it missed measured formation enthalpies by 0.06 eV per atom and volumes by 1.6% on average. Its competing phases and elements may have used any of our builds. Put on one zero, their energies agreed within 0.13 meV per atom in nine of ten, but about one magnetic run in fifty ended in another state."}, "notes": ["The values with spin–orbit coupling rest on a further run, with no atom moved. All the others leave it out.", "The hull is built from a list of measured and predicted phases of these elements, in the same method. Most of those were relaxed by a learned potential and then loosely by DFT, which in a few left the potential's cell as it was.", "In our tests the cohesive energies of 22 transition metals missed by 0.4 eV per atom on average, and a compound carries its elements' errors in proportion.", "The states at the Fermi level are averaged over about 0.1 eV.", "A label such as P1 counts that element's sites, in the structure's order.", "The formation energy is relative to hcp Sc (ferromagnetic in r²SCAN, unlike the real metal; the moments lower that metal by about 40 meV per Sc atom), fcc Au and black P (measured enthalpies usually start from red P or else from white P, which lies higher).", "Our list of phases has no other structure of this formula, so none was compared."], "values": {"formation_energy_eV_per_atom": -0.614, "energy_above_hull_meV_per_atom": 311, "cohesive_energy_eV_per_atom": 4.17, "band_gap_eV": 0.0, "states_at_fermi_level_per_eV_per_atom": 0.31, "unenhanced_sommerfeld_coefficient_mJ_per_K2_per_mol_of_atoms": 0.73, "density_g_per_cm3": 7.37, "volume_Å3_per_atom": 17.12, "magnetic_order": "none", "formation_energy_with_spin_orbit_eV_per_atom": -0.621, "band_gap_with_spin_orbit_eV": 0.0, "states_at_fermi_level_with_spin_orbit_per_eV_per_atom": 0.31, "dimensions_of_bonding": 3, "is_polar": false, "nearest_neighbours_Å": {"Au–Au": 2.64, "P–P": 2.64, "Au–P": 2.73, "Sc–P": 2.76}, "neighbours": {"Sc": "8 P (4 at 2.76 and 4 at 2.82 Å) and 4 Au at 3.36 Å", "Au": "4 Au at 2.64 Å, 4 P at 2.73 Å and 4 Sc at 3.36 Å", "P1": "4 P at 2.64 Å and 4 Sc at 2.82 Å", "P2": "4 Au at 2.73 Å and 4 Sc at 2.76 Å"}, "shortest_distances_of_other_pairs_Å": {"Sc–Sc": 3.73}, "lowest_mixture_of_other_formulas": [{"formula": "AuP", "space_group": "Imma", "share_of_atoms": 0.5, "formation_energy_eV_per_atom": -0.157, "structure_is_from": "Alexandria"}, {"formula": "ScP", "space_group": "Fm-3m", "share_of_atoms": 0.5, "formation_energy_eV_per_atom": -1.693, "structure_is_from": "the Materials Project"}], "energy_above_that_mixture_meV_per_atom": 311}, "structure": {"origin_choice": 2, "cell": {"a": 3.734, "c": 9.827}, "sites": [["Sc", "2c", 0.25, 0.25, 0.2843], ["Au", "2a", 0.75, 0.25, 0], ["P", "2b", 0.75, 0.25, 0.5], ["P", "2c", 0.25, 0.25, 0.7972]], "relaxed_in": "r²SCAN", "before_relaxation": {"source": "a guess, made by putting other elements into a known structure and scaling its cell", "space_group": "Cmme", "cell": {"a": 5.286, "b": 5.343, "c": 9.686}, "sites": [["Sc", "4g", 0, 0.25, 0.2658], ["Au", "4a", 0.25, 0, 0], ["P", "4b", 0.25, 0, 0.5], ["P", "4g", 0, 0.25, 0.8414]]}}, "notes_on_the_results": {"notes": ["DFT reaches this structure both by itself and after a learned potential has taken the relaxation's first steps. No distortion of lower symmetry was looked for, except any that an order of spins or orbitals brings, so the crystal may be unstable against one.", "The crystal's relaxation began in space group Cmme with 8 atoms in the primitive cell, and ended within 0.03 Å of the higher symmetry of space group P4/nmm.", "Through its 8 P, Sc shares faces with 4 Sc, edges with 4 Sc and 4 Au, and corners with 4 Sc and 8 Au. Through its 4 P, Au shares edges with 4 Sc and 4 Au, and corners with 8 Sc and 4 Au (Au–P–Au 86°).", "No lower state came from starting with parallel spins."]}, "run_times": {"relaxation_and_ground_state": ["The learned potential PET-MAD, first guess at the structure, which DFT may not use (8 atoms): 15 s on 4 vCPUs (AMD EPYC).", "r²SCAN single point, 6 runs (8 atoms): from 7 s (256 k-points, light settings) to 14 s (845 k-points) on 4 vCPUs (AMD EPYC), summing to 59 s.", "r²SCAN relaxation, 2 runs (8 atoms): 10 s (300 k-points, 7 steps) and 10 s (845 k-points, 5 steps) on 16 vCPUs (AMD EPYC).", "r²SCAN relaxation (8 atoms, 100 k-points, 6 steps): 17 s on 4 vCPUs (AMD EPYC).", "r²SCAN single point with band energies (8 atoms, 324 k-points, bands at 164 k-points): 14 s on 4 vCPUs (AMD EPYC).", "r²SCAN single point with density of states (8 atoms, 128 k-points, 1,024-point k-mesh for the density of states): 18 s on 4 vCPUs (AMD EPYC).", "r²SCAN+SOC single point with density of states (8 atoms, 128 k-points, 1,024-point k-mesh for the density of states): 13 s on 16 vCPUs (AMD EPYC).", "Together these used 17 vCPU-minutes."]}}